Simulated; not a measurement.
{"formula": "GaNb(PO4)2(SO4)", "space_group": "Cc", "property": "large polarons", "method": {"name": "r²SCAN, by Fröhlich's model and Feynman's solution of it, from the band masses, the Born charges and the vibrations at Γ", "program": "dft", "known_error": "In our tests on six simple semiconductors and halides, the electrons' coupling lay within 20% of the value that follows from measurements in five (listed by Devreese, arXiv:cond-mat/0004497) and was half of it in CuCl (whose measured phonon we took from memory), and holes, edges of d or f bands and compounds of Pb, Bi or Po weren't tested."}, "notes": ["Masses are in electron masses, at the polar phonons' energy from each band edge, and α is the Fröhlich coupling. The model leaves out short-range forces, which can trap a carrier whatever its α.", "Here k is in the reciprocal vectors of the cell that is given.", "The remaining notes are on the crystal's structure and ground state.", "In a wide-gap oxide of Ti, V, Nb, Ta, Mo or W, the gap in r²SCAN is typically 0 to 15% below the measured edge of absorption, by our tests."], "caution": "Some of these results are doubtful; see the notes after them.", "values": {"electron_frohlich_coupling": null, "electron_polaron_binding_meV": null, "electron_polaron_mass_m_e": null, "hole_frohlich_coupling": null, "hole_polaron_binding_meV": null, "hole_polaron_mass_m_e": null, "mean_longitudinal_polar_phonon_meV": null}, "structure": {"cell": {"a": 14.793, "b": 8.553, "c": 8.835, "beta": 124.46}, "sites": [["Ga", "4a", -0.0067, 0.2482, -0.0013], ["Nb", "4a", 0.2157, 0.2589, 0.644], ["P", "4a", 0.0944, 0.4709, 0.8119], ["P", "4a", 0.4637, 0.4081, 0.8041], ["S", "4a", 0.2527, 0.1081, 0.3243], ["O", "4a", 0.0393, 0.3662, 0.8701], ["O", "4a", 0.0178, 0.4278, 0.1504], ["O", "4a", 0.0705, 0.1703, 0.4668], ["O", "4a", 0.1493, 0.1725, 0.1762], ["O", "4a", 0.1833, 0.427, 0.4768], ["O", "4a", 0.1658, 0.3689, 0.7686], ["O", "4a", 0.2692, 0.1291, 0.5046], ["O", "4a", 0.2532, 0.0656, 0.8017], ["O", "4a", 0.3413, 0.1763, 0.32], ["O", "4a", 0.3668, 0.3268, 0.7998], ["O", "4a", 0.4642, 0.4202, 0.3368], ["O", "4a", 0.4488, 0.3765, 0.6237]], "relaxed_in": "r²SCAN", "starting_structure": "a calculated one from the Materials Project"}, "ground_state": {"method": "r²SCAN", "program": "dft", "energy_above_hull_meV_per_atom": 23, "magnetic_order": "none"}, "notes_on_the_results": {"notes": ["A vibration at Γ is imaginary, at 33i cm⁻¹, so the crystal would distort. That vibration's kinetic energy is 97% O.", "ε∞ is 3.06. What follows is for the undistorted crystal, and leaves out any vibration that stays imaginary with the long wave's own field. By the others, 1/ε∞ − 1/ε₀, as a mean over directions, is 0.224. The longitudinal polar modes that screen most lie between 44 and 161 meV. One mean stands for them only roughly. Of all this, only ε∞ counts as a value.", "Electrons, at the zone-boundary point k = (1, 0, 0): the conductivity mass is 3.4, and α uses ⟨√m⟩² = 4.2. Summed over the polar modes, α is 6.17, and with a mean phonon of 82 meV the length √(ħ/2mω) is 3.3 Å. The polaron is bound by 566 meV, and its mass is 75. With the band's anisotropy, the coupling is taken to add to the polaron's mass as α = 7.52 would in a round band. By direction and band, the masses run from about 2.0 to 21 or more, so one mass stands for them only roughly. The polaron's binding and mass are unsure, since so strongly coupled a carrier may well trap itself and hop, which a large polaron's model doesn't describe. Another valley at the zone-boundary point k = (0.5, 0.5, −0.5), 0.08 eV further from the gap, is left out. None of these numbers for the electrons counts as a value, since the crystal would distort.", "Holes, at Γ: the conductivity mass is 4.7, and α uses ⟨√m⟩² = 6.1. Summed over the polar modes, α is 7.48, and with a mean phonon of 82 meV the length √(ħ/2mω) is 2.8 Å. The polaron is bound by 722 meV, and its mass is 1100. With the band's anisotropy, the coupling is taken to add to the polaron's mass as α = 11.54 would in a round band. By direction and band, the masses run from about 2.6 to 79 or more, so one mass stands for them only roughly. The polaron's binding and mass are unsure, since so strongly coupled a carrier may well trap itself and hop, which a large polaron's model doesn't describe. None of these numbers for the holes counts as a value, since the crystal would distort."]}, "run_times": {"this_property": ["r²SCAN DFPT Γ-point phonons, permittivity and Born charges with their ground state (34 atoms, 24 k-points, further k-points of its own for the field's response): 2.0 min on 16 vCPUs (AMD EPYC).", "r²SCAN single point with band energies, 7 runs (34 atoms, 24 k-points): from 12 s (bands at 7 k-points) to 96 s (bands at 105 k-points) on 16 vCPUs (Intel Xeon), summing to 4.2 min.", "Together these used 99 vCPU-minutes."]}}